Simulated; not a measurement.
{"formula": "Ti2SnO6", "space_group": "P-31m", "property": "band gap under pressure", "method": {"name": "r²SCAN, from cells of slightly less and more volume with the shape and atoms relaxed, at 0 K", "program": "dft", "known_error": "In our tests of r²SCAN on nine mostly stiff crystals without moments, the gap's dE/d ln V was on average 1.0 eV from the measured one and its dE/dP 7 meV per GPa, though a soft crystal's error per GPa can be many times that."}, "notes": ["The slopes leave out spin–orbit coupling, which can change them.", "The remaining notes are on the crystal's structure and ground state.", "The gap in r²SCAN is typically 20 to 30% too narrow, by our tests."], "values": {"gap_slope_with_pressure_meV_per_GPa": 13.9, "gap_slope_with_log_volume_eV": -3.04, "least_direct_gap_slope_with_log_volume_eV": -3.91, "hydrostatic_bulk_modulus_GPa": 219}, "structure": {"cell": {"a": 5.012, "c": 4.449}, "sites": [["Ti", "2c", "1/3", "2/3", 0], ["Sn", "1b", 0, 0, 0.5], ["O", "6k", 0.3435, 0, 0.2356]], "relaxed_in": "r²SCAN", "starting_structure": "a calculated one from the Alexandria database"}, "ground_state": {"method": "r²SCAN", "program": "dft", "energy_above_hull_meV_per_atom": 45, "band_gap_eV": 2.4, "band_gap_with_spin_orbit_eV": 2.4, "magnetic_order": "none"}, "notes_on_the_results": {"notes": ["With 2% less and more volume (steps of 0.02 in ln V), and the shape and atoms relaxed, the pressure changes by +4.58 and −4.19 GPa, which is a bulk modulus of 219 GPa. Each 1% of volume changes a by 0.27% and c by 0.47%.", "The r²SCAN gap changes by +59 meV when squeezed and by −62 meV when stretched, so dE/d ln V is −3.04 eV and dE/dP is 13.9 meV per GPa.", "The least direct gap changes by +77 meV when squeezed and by −79 meV when stretched, so its dE/d ln V is −3.91 eV and its dE/dP is 17.9 meV per GPa."]}, "run_times": {"this_property": ["r²SCAN relaxation in a fixed cell, 5 runs (9 atoms, 576 k-points): from 7 s to 9 s (both of those: 2 steps) on 16 vCPUs (AMD EPYC), summing to 41 s.", "r²SCAN single point with band energies, 3 runs (9 atoms, bands at 51 k-points): from 10 s (5×5×5 k-mesh) to 10 s (96 k-points) on 4 vCPUs (Intel Xeon), summing to 30 s.", "Together these used 13 vCPU-minutes."]}}